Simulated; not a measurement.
{"material": "amorphous Ga₀.₈Si₀.₂O₁.₆ on GaN", "family": "amorphous insulators on GaN and silicon carbide", "design": {"channel": "GaN", "host": "Ga", "guest": "Si", "share": 0.2, "nitrogen": 0}, "what": "one cell of amorphous Ga₀.₈Si₀.₂O₁.₆", "formula": "Ga36O72Si9", "method": "Quenched from the melt with the learned potential PET-MAD, which also gave the vibrations, and relaxed with its cell in r²SCAN (our DFT code). The gap with vibrations is from one snapshot, so its difference from the gap at rest is noisy. A gap is at Γ. It passes over one filled level for every 20 anions, and up to as many empty ones that are spread over fewer than ten atoms. The optical permittivity is from r²SCAN in VASP.", "check_against_measurements": {"summary": "Barriers for holes were compared with 18 photoemission values from three groups, mostly of simple oxides on GaN. A change of insulator within one group's values was 0.63 eV off, against 1.03 eV for predicting no change, but among the metal oxides alone it was hardly better than predicting no change. Barriers for electrons failed the same check (1.6 eV off, no better than no change), and oxynitrides, the interface's own dipole and the other properties are unchecked.", "properties": {"barrier for holes": {"bar": "missed, with an error in a change of 0.63 eV, where 0.5 was allowed and predicting no change gives 1.03", "least_change_taken_as_resolved": "0.65 eV"}}, "failed": {"barrier for electrons": "an error in a change of 1.63 eV, against a bar of 0.50 and 1.60 for predicting no change"}}, "known_limit": "Against 12 measured cases on GaN and SiC, ten of this method's conduction edges were within about 0.8 eV, as often high as low. MgO's was about 3 eV too low, and that of an oxide of Al and Ti 1.5 eV too high. So a change in the barrier for electrons between insulators was no better than predicting none.", "caveats": ["By our own rule, a cell is partly crystallised if its cations' strongest Bragg peak is over half a perfect crystal's. Glassy ones have 0.15 to 0.4 of it, and some lie between.", "The hybrid's gaps of these glasses can miss those of real films by about 2 eV either way. Silica's is 9.9 eV against a measured 8.9 (Afanas'ev and Stesmans, 2000), and MgO's barriers on GaN are 2.3 eV for holes and 0.1 for electrons, against a measured 1.2 and 2.8 (Supardan and colleagues, 2019)."], "quench_ps": 14.4, "partly_crystallised": false, "density_g_cm3": 4.494, "optical_permittivity_zz": 3.098, "gap_ev": {"r2scan": 3.005, "hse06": 4.174, "dielectric_dependent_pbe0": 5.663, "dielectric_dependent_pbe0_with_vibrations": 5.564}, "cations": {"Ga": {"anions_around": 4.528, "median_bond_angstrom": 1.893}, "Si": {"anions_around": 4.0, "median_bond_angstrom": 1.627}}, "largest_force_left_ev_angstrom": 0.04, "structure_from_learned_potential": {"lattice_angstrom": [[11.299, 0.0, 0.0], [0.0, 11.299, 0.0], [0.0, 0.0, 11.299]], "sites_fractional": [["O", 0.7232, 0.5559, 0.7732], ["Ga", 0.9952, 0.2166, 0.149], ["O", 0.1544, 0.0295, 0.9719], ["O", 0.8617, 0.868, 0.1674], ["Ga", 0.2203, 0.3138, 0.2666], ["O", 0.8944, 0.5492, 0.3684], ["Si", 0.3127, 0.5538, 0.6672], ["Si", 0.014, 0.0405, 0.9333], ["Ga", 0.1597, 0.7635, 0.6382], ["O", 0.03, 0.7402, 0.7306], ["O", 0.1029, 0.2598, 0.02], ["Ga", 0.701, 0.8076, 0.1557], ["O", 0.568, 0.1264, 0.7122], ["Ga", 0.5321, 0.8493, 0.6262], ["O", 0.9695, 0.9137, 0.8875], ["O", 0.9879, 0.1329, 0.8286], ["Ga", 0.7522, 0.3506, 0.124], ["Ga", 0.5082, 0.1784, 0.8636], ["O", 0.8064, 0.2846, 0.785], ["Si", 0.2162, 0.9944, 0.2545], ["O", 0.6339, 0.4313, 0.5575], ["O", 0.8497, 0.7203, 0.8445], ["O", 0.5527, 0.6099, 0.9282], ["O", 0.8502, 0.1148, 0.6374], ["O", 0.5194, 0.2485, 0.0451], ["Ga", 0.9674, 0.3998, 0.3796], ["O", 0.1317, 0.5096, 0.0534], ["O", 0.405, 0.9481, 0.5694], ["Ga", 0.0306, 0.9532, 0.4471], ["O", 0.6649, 0.9281, 0.5632], ["O", 0.3178, 0.2984, 0.134], ["Ga", 0.7897, 0.4257, 0.8594], ["O", 0.7313, 0.1916, 0.1418], ["O", 0.1373, 0.9051, 0.5607], ["O", 0.4952, 0.9006, 0.3566], ["O", 0.0851, 0.9397, 0.2868], ["O", 0.0999, 0.4037, 0.4835], ["Ga", 0.9918, 0.8069, 0.2399], ["Ga", 0.9577, 0.65, 0.4845], ["O", 0.2925, 0.9129, 0.1706], ["O", 0.3809, 0.6768, 0.302], ["Si", 0.4296, 0.3598, 0.068], ["Ga", 0.6736, 0.3425, 0.4172], ["Ga", 0.6784, 0.6991, 0.8621], ["O", 0.2776, 0.0004, 0.3849], ["Ga", 0.8503, 0.6367, 0.7009], ["Ga", 0.5028, 0.4736, 0.8514], ["Si", 0.9844, 0.7751, 0.8623], ["O", 0.2668, 0.4714, 0.2995], ["O", 0.7166, 0.4152, 0.2726], ["O", 0.0145, 0.2861, 0.6627], ["O", 0.2051, 0.4716, 0.7108], ["Ga", 0.2957, 0.9627, 0.9074], ["O", 0.4245, 0.2965, 0.5805], ["O", 0.2349, 0.1579, 0.6392], ["Ga", 0.4291, 0.512, 0.2981], ["Ga", 0.6034, 0.1115, 0.0933], ["O", 0.0618, 0.7156, 0.9639], ["O", 0.4636, 0.1243, 0.4152], ["O", 0.6816, 0.8107, 0.9857], ["O", 0.2919, 0.692, 0.6865], ["Ga", 0.1428, 0.2381, 0.538], ["Ga", 0.251, 0.004, 0.6367], ["O", 0.9094, 0.3487, 0.0867], ["Ga", 0.5252, 0.7411, 0.3602], ["Ga", 0.239, 0.1729, 0.0335], ["O", 0.048, 0.1239, 0.4669], ["O", 0.4886, 0.3486, 0.3611], ["O", 0.9527, 0.7945, 0.4003], ["O", 0.5837, 0.8186, 0.778], ["Si", 0.4134, 0.2563, 0.446], ["O", 0.2783, 0.6836, 0.0571], ["Si", 0.1415, 0.6501, 0.0677], ["O", 0.8624, 0.987, 0.4423], ["Ga", 0.5725, 0.2898, 0.6429], ["Ga", 0.8261, 0.0337, 0.1677], ["O", 0.5949, 0.0575, 0.9393], ["O", 0.347, 0.5303, 0.5243], ["O", 0.9444, 0.5359, 0.6183], ["O", 0.5736, 0.5705, 0.3724], ["O", 0.3872, 0.4122, 0.9445], ["Ga", 0.7786, 0.8462, 0.4643], ["O", 0.2717, 0.2559, 0.4114], ["Ga", 0.5933, 0.59, 0.0836], ["Ga", 0.89, 0.1493, 0.4309], ["O", 0.4892, 0.4707, 0.1454], ["Ga", 0.5592, 0.8985, 0.9243], ["O", 0.9401, 0.081, 0.0503], ["Ga", 0.7381, 0.5822, 0.3077], ["O", 0.6576, 0.2092, 0.5152], ["O", 0.4506, 0.5306, 0.7091], ["O", 0.9134, 0.13, 0.2655], ["O", 0.529, 0.7161, 0.5354], ["Ga", 0.6916, 0.0803, 0.6141], ["O", 0.8482, 0.3055, 0.4349], ["O", 0.2477, 0.9114, 0.766], ["Ga", 0.3731, 0.7734, 0.1479], ["O", 0.1236, 0.6549, 0.5007], ["O", 0.1957, 0.1259, 0.1948], ["O", 0.0822, 0.6887, 0.1931], ["O", 0.6667, 0.9783, 0.1685], ["Si", 0.415, 0.9907, 0.4271], ["O", 0.9621, 0.4555, 0.853], ["O", 0.5627, 0.3286, 0.8046], ["Ga", 0.5265, 0.5523, 0.5465], ["O", 0.7373, 0.6319, 0.151], ["O", 0.0588, 0.3247, 0.2641], ["Ga", 0.2057, 0.5289, 0.4385], ["O", 0.7029, 0.7608, 0.3417], ["O", 0.3534, 0.1264, 0.9185], ["O", 0.6994, 0.4375, 0.997], ["Ga", 0.0459, 0.4429, 0.703], ["O", 0.4114, 0.8775, 0.9795], ["Si", 0.9124, 0.2054, 0.7307], ["Ga", 0.0326, 0.4067, 0.9932], ["O", 0.8219, 0.7201, 0.5648], ["O", 0.538, 0.737, 0.1589]]}, "structure_after_r2scan": {"lattice_angstrom": [[11.174, 0.121, 0.128], [0.121, 11.248, 0.057], [0.128, 0.057, 11.512]], "sites_fractional": [["O", 0.7278, 0.5601, 0.7737], ["Ga", 0.998, 0.2162, 0.1499], ["O", 0.1554, 0.0288, 0.9737], ["O", 0.8579, 0.8703, 0.1702], ["Ga", 0.2235, 0.3157, 0.2676], ["O", 0.8953, 0.5514, 0.3698], ["Si", 0.3102, 0.552, 0.6667], ["Si", 0.0147, 0.0418, 0.9355], ["Ga", 0.1539, 0.7604, 0.6311], ["O", 0.0267, 0.7424, 0.7316], ["O", 0.1055, 0.2603, 0.0221], ["Ga", 0.6973, 0.8084, 0.149], ["O", 0.568, 0.1266, 0.7109], ["Ga", 0.5317, 0.8479, 0.6273], ["O", 0.9689, 0.9162, 0.8898], ["O", 0.991, 0.1378, 0.834], ["Ga", 0.7515, 0.3518, 0.1256], ["Ga", 0.5084, 0.1814, 0.8607], ["O", 0.8036, 0.2866, 0.7884], ["Si", 0.2187, 0.9916, 0.2557], ["O", 0.6346, 0.4274, 0.5584], ["O", 0.8526, 0.7191, 0.8531], ["O", 0.5518, 0.6109, 0.928], ["O", 0.8505, 0.1052, 0.654], ["O", 0.5177, 0.2509, 0.0373], ["Ga", 0.9693, 0.4011, 0.3776], ["O", 0.1298, 0.5102, 0.0526], ["O", 0.4019, 0.945, 0.5672], ["Ga", 0.0279, 0.9541, 0.4467], ["O", 0.6617, 0.9273, 0.5611], ["O", 0.3186, 0.2987, 0.1348], ["Ga", 0.7899, 0.4286, 0.8601], ["O", 0.7271, 0.1927, 0.1376], ["O", 0.1332, 0.9048, 0.5586], ["O", 0.4967, 0.8969, 0.3575], ["O", 0.0854, 0.9391, 0.2892], ["O", 0.0995, 0.4028, 0.4805], ["Ga", 0.9898, 0.8104, 0.2418], ["Ga", 0.9545, 0.6483, 0.4855], ["O", 0.2973, 0.9064, 0.1758], ["O", 0.3832, 0.6731, 0.3098], ["Si", 0.4284, 0.3642, 0.0675], ["Ga", 0.676, 0.3425, 0.4185], ["Ga", 0.6776, 0.7006, 0.8619], ["O", 0.2786, 0.0015, 0.3832], ["Ga", 0.8593, 0.645, 0.7062], ["Ga", 0.4985, 0.4781, 0.8517], ["Si", 0.9865, 0.777, 0.8647], ["O", 0.271, 0.4714, 0.3025], ["O", 0.7214, 0.4146, 0.2733], ["O", 0.0101, 0.2832, 0.661], ["O", 0.2037, 0.4675, 0.7086], ["Ga", 0.2943, 0.9683, 0.8973], ["O", 0.4246, 0.2944, 0.5772], ["O", 0.2323, 0.1576, 0.6313], ["Ga", 0.4361, 0.5064, 0.301], ["Ga", 0.6027, 0.1133, 0.0841], ["O", 0.0716, 0.7185, 0.9597], ["O", 0.4681, 0.1206, 0.417], ["O", 0.6786, 0.8119, 0.9831], ["O", 0.286, 0.691, 0.6848], ["Ga", 0.1377, 0.2369, 0.5333], ["Ga", 0.2457, 0.0026, 0.6327], ["O", 0.9106, 0.3504, 0.0902], ["Ga", 0.5271, 0.7378, 0.3678], ["Ga", 0.2422, 0.1714, 0.0352], ["O", 0.045, 0.1253, 0.4614], ["O", 0.4941, 0.3455, 0.3625], ["O", 0.9496, 0.7952, 0.3998], ["O", 0.5864, 0.8204, 0.7756], ["Si", 0.4155, 0.2534, 0.446], ["O", 0.283, 0.6777, 0.0643], ["Si", 0.1431, 0.6504, 0.0667], ["O", 0.8584, 0.991, 0.4477], ["Ga", 0.5716, 0.2872, 0.6417], ["Ga", 0.8211, 0.0371, 0.1663], ["O", 0.5997, 0.0606, 0.9335], ["O", 0.3479, 0.5295, 0.5266], ["O", 0.9471, 0.5371, 0.6217], ["O", 0.5763, 0.5669, 0.3761], ["O", 0.3835, 0.4229, 0.9499], ["Ga", 0.7776, 0.8453, 0.4629], ["O", 0.2741, 0.2543, 0.4085], ["Ga", 0.5969, 0.5879, 0.0798], ["Ga", 0.8863, 0.1514, 0.4228], ["O", 0.4915, 0.4688, 0.1467], ["Ga", 0.5582, 0.903, 0.919], ["O", 0.9406, 0.082, 0.0526], ["Ga", 0.7407, 0.5832, 0.3044], ["O", 0.6647, 0.2043, 0.5136], ["O", 0.4485, 0.5309, 0.7094], ["O", 0.9079, 0.1315, 0.263], ["O", 0.5284, 0.7144, 0.5387], ["Ga", 0.6961, 0.076, 0.6149], ["O", 0.8502, 0.3089, 0.4365], ["O", 0.2404, 0.916, 0.7633], ["Ga", 0.3701, 0.7611, 0.1626], ["O", 0.1221, 0.6553, 0.4985], ["O", 0.1978, 0.1219, 0.1927], ["O", 0.0783, 0.691, 0.1883], ["O", 0.6604, 0.9796, 0.163], ["Si", 0.4158, 0.9888, 0.4277], ["O", 0.9636, 0.4528, 0.8544], ["O", 0.5566, 0.3313, 0.801], ["Ga", 0.5271, 0.5508, 0.5492], ["O", 0.7396, 0.6328, 0.1498], ["O", 0.0605, 0.3232, 0.2635], ["Ga", 0.2085, 0.5267, 0.4409], ["O", 0.7036, 0.7571, 0.3451], ["O", 0.3521, 0.1325, 0.9134], ["O", 0.7003, 0.4406, 0.9994], ["Ga", 0.044, 0.4371, 0.705], ["O", 0.4084, 0.8838, 0.9687], ["Si", 0.9104, 0.2027, 0.7353], ["Ga", 0.0328, 0.4076, 0.9939], ["O", 0.8242, 0.7248, 0.5701], ["O", 0.5373, 0.7336, 0.1566]]}, "run_times": ["r²SCAN and HSE06 on the channel's crystal in our DFT code (4 atoms): 11 s on 16 vCPUs (Intel Xeon).", "melt, quench and vibrations of the glass with PET-MAD, 6 runs (117 atoms): 2,373 to 4,207 s each on 4 vCPUs (AMD EPYC).", "r²SCAN relaxation of the glass in our DFT code, 6 runs (117 atoms): 227 to 546 s each on 16 vCPUs (AMD EPYC, Intel Xeon).", "levels of the glass in our DFT code, once with HSE06 and twice with dielectric-dependent PBE0, 6 runs (117 atoms): 322 to 567 s each on 16 vCPUs (AMD EPYC).", "melt and quench of the insulator on the channel with PET-MAD, 10 runs (307 atoms): 1,453 to 2,042 s each on 16 vCPUs (AMD EPYC).", "r²SCAN relaxation of the stack in our DFT code, 10 runs (397 atoms): 385 to 1,086 s each on 16 vCPUs (AMD EPYC, Intel Xeon)."]}